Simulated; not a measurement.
{"formula": "K3La3HfSe8", "space_group": "R-3m", "property": "spin–orbit splittings at the band edges", "method": {"name": "r²SCAN with spin–orbit coupling", "program": "dft", "known_error": "In our tests on 11 semiconductors with no atom heavier than tellurium, r²SCAN's split-off energies were typically 5% under the measured ones (in Carrier and Wei, arXiv:cond-mat/0403409), while its gaps are usually too narrow, and its spin splittings have had only one test against measurement (Sakano et al., arXiv:1205.3005)."}, "notes": ["The bands, and so the gap, were made self-consistent with spin–orbit coupling, with no atom moved.", "The crystal has an inversion, which with time reversal keeps every level twofold, so no band's spins are split.", "The remaining notes are on the crystal's structure and ground state.", "The gap in r²SCAN+rVV10 is typically 20 to 30% too narrow, by our tests.", "With spin–orbit coupling a gap in r²SCAN+rVV10 is usually too narrow, so it needn't be nearer the real one than the gap without."], "caution": "Some of these results are doubtful; see the notes after them.", "values": {"r²SCAN_gap_without_the_coupling_eV": 2.13, "r²SCAN_gap_with_the_coupling_eV": 2.0, "valence_top_at": "Γ", "conduction_bottom_at": "Γ", "valence_spin_splitting_meV": 0, "valence_spin_splitting_coefficient_α_eV_Å": 0, "conduction_spin_splitting_meV": 0, "conduction_spin_splitting_coefficient_α_eV_Å": 0}, "structure": {"cell": {"a": 8.575, "c": 22.942}, "sites": [["K", "9d", 0.5, 0, 0.5], ["La", "9e", 0.5, 0, 0], ["Hf", "3a", 0, 0, 0], ["Se", "6c", 0, 0, 0.2607], ["Se", "18h", 0.1512, 0.8488, 0.0668]], "relaxed_in": "r²SCAN+rVV10", "starting_structure": "a calculated one from the Alexandria database"}, "ground_state": {"method": "r²SCAN+rVV10", "program": "dft", "energy_above_hull_meV_per_atom": 29, "magnetic_order": "none"}, "notes_on_the_results": {"notes": ["Without the coupling, the valence edge at Γ has three levels within 217 meV. With it, the second pair of levels there lies 138 meV lower than the first, and the third 405 meV lower. The closest fit to one threefold level has a split-off energy of 278 meV. That doesn't count as a value, since without the coupling another level lies only 124 meV beyond them, and may be among those pairs.", "Without the coupling, the conduction edge isn't a threefold level that lies clear of the other bands, so it gets no split-off energy."]}, "run_times": {"this_property": ["r²SCAN single point, 2 runs (15 atoms): 15 s (25 k-points) and 38 s (108 k-points) on 4 vCPUs (Intel Xeon).", "r²SCAN single point with band energies (15 atoms, 25 k-points, bands at 35 k-points): 12 s on 16 vCPUs (Intel Xeon).", "r²SCAN single point with band energies (15 atoms, 25 k-points, bands at 3 k-points): 23 s on 4 vCPUs (Intel Xeon).", "r²SCAN+SOC single point with band energies (15 atoms, 25 k-points, with a search for the band edges over many further k-points): 26 s on 16 vCPUs (Intel Xeon).", "Together these used 15 vCPU-minutes."]}}